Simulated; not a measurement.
{"formula": "ScHf2Ni4Ge4", "space_group": "Immm", "property": "Bader charges", "method": {"name": "r²SCAN, with Bader's analysis of the density", "program": "our DFT code", "known_error": "In our tests on over 100 crystals, our DFT code's and VASP's mean charges of an element differed by 0.01 e in the median, and by about 0.3 e at most, in perchlorates, where our DFT code's match a calculation with all the electrons."}, "notes": ["Sites are numbered by element in the order of the structure's list, and are given only where an element's atoms differ by 0.05 e or more.", "A Bader charge is not an oxidation state: in a salt it's usually smaller, and in an alloy it also counts how the atoms share the space.", "Our own script averages the atoms' charges, and gives any maximum of the density on a bond between two like atoms of a non-metal or metalloid to those atoms.", "Electrons between the atoms, as in an electride, count as an atom's unless the density has a maximum there.", "The values leave out spin–orbit coupling."], "structure": {"cell": {"a": 3.889, "b": 6.511, "c": 12.847}, "sites": [["Sc", "2a", 0, 0, 0], ["Hf", "4j", 0.5, 0, 0.372], ["Ni", "8l", 0, 0.2991, 0.3217], ["Ge", "4h", 0, 0.1986, 0.5], ["Ge", "4i", 0, 0, 0.2134]], "relaxed_in": "r²SCAN", "starting_structure": "a calculated one from the Open Quantum Materials Database"}, "values": {"mean_charges_e": {"Sc": 1.54, "Hf": 1.67, "Ni": -0.44, "Ge": -0.78}, "charges_of_unlike_sites_e": {"Ge1": -1.1, "Ge2": -0.46}, "mean_basin_volumes_Å3": {"Sc": 11.2, "Hf": 13.4, "Ni": 13.1, "Ge": 18.0}}, "ground_state": {"method": "r²SCAN", "program": "our DFT code", "energy_above_hull_meV_per_atom": 0, "magnetic_order": "none"}, "run_times": {"this_property": ["Our DFT code, r²SCAN single point with Bader charges (11 atoms, 512 k-points): 40 s on 4 vCPUs (AMD EPYC)."]}}